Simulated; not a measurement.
{"formula": "Mo2CoPt", "space_group": "Pmmm", "property": "magnetocrystalline anisotropy and orbital moments", "method": {"name": "r²SCAN with spin–orbit coupling, in the projected form, by second variation, summed by tetrahedra", "program": "dft", "known_error": "On 20 ferromagnetic metals in our tests, given their measured structures and orders, it had the measured easy direction for 16 and the anisotropy constant within a factor of two for 10, but another order can reverse its sign. r²SCAN has no unique form for spins that can tilt. On 60 random magnets with small cells, in the DFT code but with smearing, older PAW data and coarser k-meshes, the spin–orbit part in its multicollinear form, which we trust less, differed from the projected form's by a median of 21%, and had the other sign for 6. In the projected form, second variation came within 10% of self-consistent runs for 56 of the 58 of those that had both."}, "notes": ["In the calculated order, spins are opposed in all of the Co–Co pairs at 2.70 Å and in none at 3.89 Å. The real crystal's pattern can be another.", "With so heavy an element, second variation can be a third off a self-consistent result.", "The anisotropy is for 0 K, and includes the dipolar energy. We haven't tested the orbital moments against measurements.", "The remaining notes are on the crystal's structure and ground state.", "r²SCAN puts the magnetic metals Cr, Fe and Co too low in energy beside many of their compounds, so one that has been made can seem unstable, most of all where that element is among its competing phases.", "r²SCAN can give a metal moments that are too large, or that the real one lacks, and can choose the wrong order."], "values": {"anisotropy_constant_MJ_per_m3": 0.82, "anisotropy_energy_meV_per_magnetic_atom": 0.29, "easy_axis": "c", "hard_axis": "a", "direction_is_clear_of_the_k_point_error": true, "orbital_moments_μB": {"spins along c": {"Co": 0.076}, "spins along b": {"Co": 0.049}}}, "structure": {"cell": {"a": 2.698, "b": 3.892, "c": 5.423}, "sites": [["Mo", "2q", 0, 0, 0.2303], ["Co", "1f", 0.5, 0.5, 0], ["Pt", "1h", 0.5, 0.5, 0.5]], "relaxed_in": "r²SCAN", "starting_structure": "a calculated one from the Alexandria database"}, "ground_state": {"method": "r²SCAN", "program": "dft", "energy_above_hull_meV_per_atom": 65, "magnetic_order": "antiferromagnetic"}, "notes_on_the_results": {"notes": ["Spin–orbit coupling is added to the collinear state by second variation. In r²SCAN the spin moments within atomic spheres are Co ±1.59 μB.", "The easiest direction is c. Spins along b cost 0.290 meV per magnetic atom more, and along a, the hardest, 0.887. The barrier between the first two is K = 0.82 MJ/m³, to within about 0.03 from the k-points and how they are summed.", "In meV per magnetic atom, the energy along b less that along c is made of +0.297 from spin–orbit coupling in second variation with smearing, −0.004 from removing the smearing and −0.003 from the dipolar fields between the atoms (without a sample's shape). Half the change in each element's spin–orbit energy is Mo +0.190, Co +0.129, Pt −0.056. That splits what two elements cause together equally between them, and would add up to the first part if second order were exact.", "Orbital moments are means over a site's atoms, projected on orthogonalised (Löwdin) atomic orbitals, in second variation, and positive where parallel to the atom's spin.", "The dipolar part is summed over the spin density of the run without spin–orbit coupling. It leaves out each atom's field on itself, taking an atom to be all the points that lie nearest to it.", "In its projected form, r²SCAN sees the spin density only along the direction that is being tested, so a tilt of the spins away from that direction has no exchange field.", "The finest k-mesh has 10,368 points. The directions' energies are summed on it by tetrahedra, which have no smearing but converge more slowly with the k-mesh. The density, the spin and orbital moments and the elements' shares have a Gaussian smearing of 0.1 eV. The PAW data and the cutoff, of 627 eV, are the defaults of the DFT code."]}, "run_times": {"this_property": ["r²SCAN single point (8 atoms, 384 k-points, spin-polarised): 67 s on 4 vCPUs (Intel Xeon).", "NumPy and SciPy, dipolar sum over the spin density: 6 s on 4 vCPUs (Intel Xeon).", "r²SCAN single point with force-theorem magnetic anisotropy, continued from the converged state, 2 runs (8 atoms, 384 k-points, spin-polarised): 9.8 min (3,072-point k-mesh for the non-self-consistent bands) and 22 min (10,368-point k-mesh for the non-self-consistent bands) on 4 vCPUs (Intel Xeon).", "Together these used 2.2 vCPU-hours."]}}